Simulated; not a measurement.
{"formula": "Ca2IrCu2", "space_group": "C2/c", "property": "Bader charges", "method": {"name": "r²SCAN, with Bader's analysis of the density", "program": "our DFT code", "known_error": "In our tests on over 100 crystals, our DFT code's and VASP's mean charges of an element differed by 0.01 e in the median, and by about 0.3 e at most, in perchlorates, where our DFT code's match a calculation with all the electrons."}, "notes": ["A Bader charge is not an oxidation state: in a salt it's usually smaller, and in an alloy it also counts how the atoms share the space.", "Our own script averages the atoms' charges, and gives any maximum of the density on a bond between two like atoms of a non-metal or metalloid to those atoms.", "Electrons between the atoms, as in an electride, count as an atom's unless the density has a maximum there.", "The values leave out spin–orbit coupling."], "structure": {"cell": {"a": 8.879, "b": 5.412, "c": 8.205, "beta": 102.08}, "sites": [["Ca", "8f", 0.1524, 0.1257, 0.1572], ["Ir", "4e", 0, 0.6312, 0.25], ["Cu", "8f", 0.1264, 0.3747, 0.5019]], "relaxed_in": "r²SCAN", "starting_structure": "a calculated one from the Alexandria database"}, "values": {"mean_charges_e": {"Ca": 1.33, "Ir": -1.64, "Cu": -0.51}, "mean_basin_volumes_Å3": {"Ca": 13.8, "Ir": 30.9, "Cu": 18.9}}, "ground_state": {"method": "r²SCAN", "program": "our DFT code", "energy_above_hull_meV_per_atom": 66, "magnetic_order": "none"}, "run_times": {"this_property": ["Our DFT code, r²SCAN single point with Bader charges (10 atoms, 486 k-points): 33 s on 16 vCPUs (Intel Xeon)."]}}